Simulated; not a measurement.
{"formula": "BaCo(PO4)F", "space_group": "P2_12_12_1", "property": "relaxed structure and formation energy", "method": {"name": "r²SCAN+U (U = 2.3 eV on Co)", "program": "dft", "known_error": "On oxides and halides with a U in our tests, it missed measured formation enthalpies by 0.03 eV per atom and volumes by 1% on average."}, "notes": ["A learned potential took the relaxation's first steps, and DFT finished it. No distortion of lower symmetry was looked for, except any that an order of spins or orbitals brings, so the crystal may be unstable against one.", "The hull is built from a list of measured and predicted phases of these elements, in the same method. Most of those were relaxed by a learned potential and then loosely by DFT, which in a few left the potential's cell as it was.", "The energies of the metals with a U, and of O₂, F₂ and Cl₂, each have a shift that is fitted to measured formation enthalpies.", "In our tests on fluorides of Cr and Co, the method favoured the metal's higher valence by about 0.2 eV per metal atom, which bears on the energy above the hull.", "A label such as O1 counts that element's sites, in the structure's order.", "Our list of phases has no other structure of this formula, so none was compared.", "Its gap is called direct or indirect in the zone of the magnetic cell, which is twice as large as the crystal's primitive cell and folds its bands.", "In our tests on oxides, the gap in r²SCAN with a U missed measured ones by 0.5 eV on average, and was about as often too wide as too narrow.", "r²SCAN+U can choose the wrong magnetic order, or give one to a crystal that really has none."], "caution": "Some of these results are doubtful; see the notes after them.", "structure": {"cell": {"a": 4.822, "b": 9.057, "c": 9.695}, "sites": [["Ba", "4a", 0.0166, 0.2395, 0.3101], ["Co", "4a", 0.0232, 0.4496, 0.9129], ["P", "4a", 0.0361, 0.0768, 0.9049], ["O", "4a", 0.0452, 0.7368, 0.6288], ["O", "4a", 0.0499, 0.5361, 0.4457], ["O", "4a", 0.0989, 0.4743, 0.7017], ["O", "4a", 0.1447, 0.9411, 0.3947], ["F", "4a", 0.0192, 0.1717, 0.5753]], "relaxed_in": "r²SCAN+U (U = 2.3 eV on Co)", "before_relaxation": {"source": "a measured one from the Crystallography Open Database", "space_group": "P2_12_12_1", "cell": {"a": 4.787, "b": 9.067, "c": 9.655}, "sites": [["Ba", "4a", 0.0146, 0.2373, 0.3094], ["Co", "4a", 0.0206, 0.4521, 0.9087], ["P", "4a", 0.0426, 0.0788, 0.9071], ["O", "4a", 0.039, 0.7374, 0.6286], ["O", "4a", 0.0433, 0.5383, 0.4431], ["O", "4a", 0.0915, 0.4743, 0.699], ["O", "4a", 0.1372, 0.9394, 0.3961], ["F", "4a", 0.0155, 0.1724, 0.5755]]}}, "values": {"formation_energy_eV_per_atom": -2.8, "energy_above_hull_meV_per_atom": 0, "band_gap_eV": 3.63, "gap_is_direct": true, "least_direct_gap_eV": 3.63, "density_g_per_cm3": 4.87, "volume_Å3_per_atom": 13.23, "magnetic_order": "antiferromagnetic", "kind_of_order_is_decided_in_this_method": true, "net_moment_μB_per_formula_unit": 0.0, "dimensions_of_bonding": 3, "is_polar": false, "nearest_neighbours_Å": {"P–O": 1.53, "Co–O": 2.0, "Co–F": 2.02, "Ba–F": 2.64}, "neighbours": {"Ba": "3 F (1 at 2.64, 1 at 2.76 and 1 at 2.78 Å) and 7 O at 2.76 to 3.24 Å [2 more O at 3.36 to 3.41 Å]", "Co": "5 O (4 at 2.00 to 2.09 and 1 at 2.78 Å) and 1 F at 2.02 Å", "P": "4 O (1 at 1.53, 1 at 1.54 and 2 at 1.55 Å)", "O1": "1 P at 1.54 Å, 1 Co at 2.00 Å (P–O–Co 146°) and 2 Ba at 2.76 and 3.24 Å", "O2": "1 P at 1.55 Å, 2 Co at 2.09 and 2.78 Å and 2 Ba at 3.00 and 3.11 Å", "O3": "1 P at 1.53 Å, 1 Co at 2.09 Å (P–O–Co 131°) and 1 Ba at 2.80 Å", "O4": "1 P at 1.55 Å, 1 Co at 2.03 Å (P–O–Co 110°) and 2 Ba at 2.81 and 2.89 Å", "F": "1 Co at 2.02 Å and 3 Ba (1 at 2.64, 1 at 2.76 and 1 at 2.78 Å)"}, "shortest_distances_of_other_pairs_Å": {"Co–P": 2.95, "Ba–P": 3.53, "Ba–Co": 3.64}, "lowest_mixture_of_other_formulas": [{"formula": "BaCo2(PO4)2", "space_group": "R-3", "share_of_atoms": 0.812, "formation_energy_eV_per_atom": -2.464, "structure_is_from": "the Materials Project"}, {"formula": "BaF2", "space_group": "Fm-3m", "share_of_atoms": 0.188, "formation_energy_eV_per_atom": -4.197, "structure_is_from": "the Materials Project"}], "energy_above_that_mixture_meV_per_atom": -12}, "measured": ["Measured at 120 K: a = 4.787 Å, b = 9.067 Å and c = 9.655 Å (Armstrong et al., Dalton Transactions, 2012; COD 7020502). The relaxed volume is 1.0% larger. In the measured cell, the relaxed fractional coordinates put every atom within 0.05 Å of its measured place.", "Measured: volume 13.10 Å³/atom (120 K, diffraction)."], "notes_on_the_results": {"notes": ["The formation energy is relative to bcc Ba, Co's fitted energy, black P (measured enthalpies start from red P or else from white P, which lies higher), O₂'s fitted energy and F₂'s fitted energy.", "The relaxed crystal is itself among the listed phases, and the Materials Project or the COD lists a sample in its space group.", "Occupations of the d shells' natural orbitals, out of 1 for each spin, with U = 2.3 eV on Co: Co, majority 1.00 × 3, 0.99 × 2 and minority 1.00, 0.99, 0.13, 0.08, 0.04.", "The electrons with a U may settle in several states, and this is the lowest that a search found in this cell."]}, "run_times": {"relaxation_and_ground_state": ["The learned potential PET-OMat, first guess at the structure, which DFT may not use (32 atoms): 17 s on 4 vCPUs (AMD EPYC).", "r²SCAN+U single point, 21 runs (spin-polarised): from 33 s (32 atoms, 24 k-points, light settings) to 4.0 min (32 atoms, 24 k-points) on 16 vCPUs, summing to 38 min.", "r²SCAN+U single point, 3 runs (32 atoms, 24 k-points): from 30 s (light settings) to 1.9 min (spin-polarised, light settings) on 4 vCPUs (AMD EPYC), summing to 4.4 min.", "r²SCAN+U search for the lowest filling of the orbitals, 2 runs (32 atoms, 12 k-points, spin-polarised, light settings): 12 to 18 min each on 4 vCPUs (AMD EPYC).", "r²SCAN+U search for the lowest filling of the orbitals (64 atoms, 6 k-points, spin-polarised, light settings): 61 s on 16 vCPUs (Intel Xeon).", "r²SCAN+U relaxation, 2 runs (32 atoms, 24 k-points, spin-polarised, 10 steps): 6.5 to 7.5 min each on 16 vCPUs.", "r²SCAN+U single point with band energies, 2 runs (64 atoms, 48 k-points, spin-polarised): 5.5 min (bands at 16 k-points) and 12 min (bands at 60 k-points) on 16 vCPUs (AMD EPYC).", "Together these used 21 vCPU-hours."]}}